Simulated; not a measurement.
{"layers_of": "MeCp", "formula": "C6H7", "series": "Only the coverage changes.", "abbreviations": {"MeCp": "methylcyclopentadienyl, C6H7"}, "face": "HfSi(210)", "about": "Part of a network of reactions for the thermal atomic layer deposition of HfSi on itself. The slab was cut from the crystal at rev-vdW-DF2's lattice (a = 6.878, b = 3.778, c = 5.234 Å), and is 6.0 Å thick, with its lowest 42% of atoms held and Si outermost. In rev-vdW-DF2 it had the lowest surface energy of 39 endings of 9 low-index faces that aren't polar, each in its smallest cell, at chemical potentials midway between those of the film's equilibria with its two neighbouring solids. In rev-vdW-DF2's tests of this slab with Cl, CO and an adatom, a finer k-mesh than the energies' moved an energy of adsorption by up to 0.004 eV (0.2%), a wider cell (where the site was the same) by 0.009 eV (0.5%), and more held layers by 0.07 eV (4.1%), where the percentages are of those energies' mean size.", "method": "Plane-wave PAW DFT in our DFT code. rev-vdW-DF2 made the structures and vibrations, from starts that learned potentials proposed, and r²SCAN+rVV10, optB88-vdW and RPBE are single points on those structures. optB88-vdW is close kin to rev-vdW-DF2, so their agreement shows little. RPBE has no dispersion, so it binds large fragments too weakly, to the slab and to each other. A star marks what is adsorbed. Energies are electronic, with no zero-point energy unless they say so. PET-MAD ran with D3 dispersion. The slab is Hf48Si48, with its lowest 40 atoms held, in a cell of 2.14 nm² by 25 Å, with a dipole correction. Its k-mesh is 2×2 shifted for structures and 2×2 shifted for energies, which are extrapolated from a Gaussian smearing of 0.2 eV. Each energy had a search for lower electronic states. rev-vdW-DF2's also tested for a magnet, and the other methods have spin only where it found one. Each layer is the lowest that was found with every copy whole and touching the slab, and with no atom of the slab over about 1.8 Å from its site. It has to repeat with the cell, so an order that doesn't fit is missed. Copies may not come within bonding distance, of about 1.25 single bonds, except by metal, Si or B atoms, or as bare P. Nothing here tests a layer against breaking up, or against a compound of the film. The cell holds only a few copies, and some counts can't pack evenly in it. So where the binding jumps, and by how much, depends on the cell as well as on the ligand. ", "known_errors": ["Against 9 binding energies of H, O and small molecules on Ru, Rh and Ir, derived from measurements, the mean absolute error was 0.33 eV (29% of the mean size) in rev-vdW-DF2, 0.49 (43%) in r²SCAN+rVV10, 0.33 (29%) in optB88-vdW and 0.29 (25%) in RPBE. In rev-vdW-DF2, all of them were too strong. RPBE's error is mostly that of NH₃ and two alkanes, which it binds too weakly or not at all. In rev-vdW-DF2, 7 differences between them of over 0.2 eV (0.61 on average) were 25% off, and 100% had the right sign. So rev-vdW-DF2 missed our pass mark (0.2 eV and 25%, with differences under 50% off and 85% right in sign). Trends between faces are barely tested. No measured case had a halogen, a precursor or a large ligand, or was on Mo or a compound.", "Against the 7 densest layers seen in vacuum on Ru and Rh, the mean absolute error was 0.10 of a layer (17% of the mean size) in rev-vdW-DF2, 0.14 (23%) in r²SCAN+rVV10, 0.10 (17%) in optB88-vdW and 0.08 (14%) in RPBE. Ours end where one more molecule binds by under 30 kT, partly at assumed temperatures, and Cl's and Br's were 56% and 31% too dense in rev-vdW-DF2, though slow sticking may limit the measured ones. Against 2 measured falls of binding with coverage on Ru, the mean absolute error was 0.18 eV (41% of the mean size) in rev-vdW-DF2, 0.15 (34%) in r²SCAN+rVV10, 0.18 (40%) in optB88-vdW and 0.07 (16%) in RPBE. So rev-vdW-DF2 met our pass mark (20% in the layers, and 0.2 eV and 50% in the falls). No measured case was of a large ligand, or on Mo or a compound.", "For 42 random fragments and faces, a search twice as long from another seed differed by 0.010 eV a copy on average over 216 counts (4% of their mean change with coverage), and 0.24 at worst, where no atom of the slab had moved by over 0.8 Å. Where one had, it was 0.037 eV a copy on average over 69 counts (11% of their mean change with coverage), and 0.23 at worst.", "In 54 random cases with no spin in the narrower cells, VASP's r²SCAN+rVV10 gave the changes in a copy's mean energy with coverage within 0.011 eV of this program's on average (2.4% of their mean size), and 0.05 eV at worst."], "search": "At each count the learned potential PET-MAD began 64 to 96 relaxations, of ordered and random arrangements and of changes to the lowest. Another learned potential also ranked the lowest, with short anneals. DFT relaxed up to 5 of each count, and a lower one may exist.", "reaction": "6 CH4(g) → (MeCp)* + 8.5 H2(g)", "how_to_read": "A further copy's energy is the mean for those added since the row before. Structures have z from the clean slab's highest atom, and leave out H. Distances between copies leave out H.", "clean_face_in_rev-vdW-DF2": {"sides_Å": [[14.63, 0.0], [-0.35, 14.62]], "repeats_of_its_smallest_cell": 4, "work_function_eV": 4.4, "highest_atoms_Å": "Si 10.77 12.05 -0.69; Si 7.38 1.08 -0.69; Si -0.11 8.39 -0.69; Si 3.64 4.73 -0.69; Si 6.34 9.23 -0.69; Si 2.60 12.89 -0.69; Si 10.09 5.58 -0.69; Si 13.83 1.92 -0.69; Hf 8.20 11.19 -0.87; Hf 4.81 0.22 -0.87; Hf 11.95 7.53 -0.87; Hf 1.07 3.88 -0.87; Hf 12.68 13.96 -0.87; Hf 9.29 2.99 -0.87; Hf 1.80 10.30 -0.87; Hf 5.55 6.64 -0.87; Hf 9.39 14.30 -0.43; Hf 6.00 3.34 -0.43; Hf 13.14 10.65 -0.43; Hf 2.26 6.99 -0.43; Hf 4.89 11.56 -0.43; Hf 1.49 0.60 -0.43; Hf 8.63 7.91 -0.43; Hf 12.38 4.25 -0.43; Si 6.81 13.37 0.00; Si 3.41 2.41 0.00; Si 10.55 9.72 0.00; Si 14.30 6.06 0.00; Si 11.51 1.64 0.00; Si 7.76 5.30 0.00; Si 0.27 12.61 0.00; Si 4.02 8.95 0.00"}, "layers": [{"copies": 1, "per_nm²": 0.5, "each_further_copy_eV": {"rev-vdW-DF2": 4.83, "r²SCAN+rVV10": 5.64, "optB88-vdW": 4.76, "RPBE": 6.64, "range": "1.88 eV, 34% of their mean size (0.88 eV without RPBE)", "signs": "agree"}, "in_rev-vdW-DF2": {"copies_by_their_bonds": {"C to 1 Hf (×5)": 1}, "bonds_to_the_slab_Å": {"C–Hf": "2.48 to 2.56"}, "mean_bader_charge_e": -0.52, "work_function_eV": 4.19, "largest_move_of_a_slab_atom_Å": 0.6, "structure_Å": "C 1.58 9.30 2.83; C 2.03 7.91 2.51; C 1.20 6.76 2.42; C 2.03 5.61 2.26; C 3.38 6.05 2.26; C 3.38 7.46 2.42"}}, {"copies": 2, "per_nm²": 0.9, "each_further_copy_eV": {"rev-vdW-DF2": 4.82, "r²SCAN+rVV10": 5.62, "optB88-vdW": 4.75, "RPBE": 6.64, "range": "1.89 eV, 35% of their mean size (0.87 eV without RPBE)", "signs": "agree"}, "mean_of_all_copies_eV": {"rev-vdW-DF2": 4.83, "r²SCAN+rVV10": 5.63, "optB88-vdW": 4.76, "RPBE": 6.64}, "in_rev-vdW-DF2": {"copies_by_their_bonds": {"C to 1 Hf (×5)": 2}, "bonds_to_the_slab_Å": {"C–Hf": "2.49 to 2.56"}, "to_the_nearest_other_copy_Å": "7.12", "mean_bader_charge_e": -0.53, "work_function_eV": 4.03, "largest_move_of_a_slab_atom_Å": 0.6, "structure_Å": "C 8.86 16.66 2.82; C 9.23 15.24 2.51; C 8.33 14.14 2.41; C 9.08 12.94 2.26; C 10.45 13.30 2.26; C 10.54 14.71 2.41; C 1.74 9.35 2.82; C 2.10 7.93 2.51; C 1.19 6.84 2.41; C 1.94 5.63 2.26; C 3.31 5.98 2.26; C 3.41 7.39 2.41"}}, {"copies": 3, "per_nm²": 1.4, "each_further_copy_eV": {"rev-vdW-DF2": 4.84, "r²SCAN+rVV10": 5.67, "optB88-vdW": 4.73, "RPBE": 6.76, "range": "2.03 eV, 37% of their mean size (0.94 eV without RPBE)", "signs": "agree"}, "mean_of_all_copies_eV": {"rev-vdW-DF2": 4.83, "r²SCAN+rVV10": 5.64, "optB88-vdW": 4.75, "RPBE": 6.68}, "in_rev-vdW-DF2": {"copies_by_their_bonds": {"C to 1 Hf (×5)": 3}, "bonds_to_the_slab_Å": {"C–Hf": "2.49 to 2.57"}, "to_the_nearest_other_copy_Å": "3.94 to 3.96", "mean_bader_charge_e": -0.55, "work_function_eV": 3.93, "largest_move_of_a_slab_atom_Å": 0.62, "structure_Å": "C 11.00 7.33 2.83; C 9.59 7.72 2.53; C 8.48 6.83 2.43; C 7.29 7.60 2.29; C 7.65 8.97 2.30; C 9.06 9.04 2.45; C 1.46 9.28 2.83; C 1.96 7.91 2.53; C 3.33 7.51 2.44; C 3.39 6.10 2.29; C 2.06 5.60 2.27; C 1.18 6.72 2.43; C 9.35 2.07 2.84; C 9.64 0.64 2.51; C 10.92 0.02 2.42; C 10.75 -1.38 2.27; C 9.36 -1.65 2.27; C 8.68 -0.41 2.41"}}, {"copies": 4, "per_nm²": 1.9, "each_further_copy_eV": {"rev-vdW-DF2": 4.84, "r²SCAN+rVV10": 5.66, "optB88-vdW": 4.73, "RPBE": 6.77, "range": "2.04 eV, 37% of their mean size (0.93 eV without RPBE)", "signs": "agree"}, "mean_of_all_copies_eV": {"rev-vdW-DF2": 4.83, "r²SCAN+rVV10": 5.65, "optB88-vdW": 4.74, "RPBE": 6.7}, "in_rev-vdW-DF2": {"copies_by_their_bonds": {"C to 1 Hf (×5)": 4}, "bonds_to_the_slab_Å": {"C–Hf": "2.49 to 2.57"}, "to_the_nearest_other_copy_Å": "3.95", "mean_bader_charge_e": -0.56, "work_function_eV": 3.86, "largest_move_of_a_slab_atom_Å": 0.61, "structure_Å": "C 9.17 2.08 2.82; C 9.54 0.66 2.52; C 8.64 -0.44 2.42; C 9.40 -1.64 2.29; C 10.78 -1.29 2.30; C 10.86 0.12 2.45; C 1.68 9.39 2.82; C 2.05 7.97 2.52; C 3.37 7.44 2.45; C 3.29 6.02 2.30; C 1.91 5.67 2.29; C 1.15 6.87 2.42; C 3.90 0.07 2.82; C 2.48 0.41 2.52; C 1.40 -0.51 2.42; C 0.18 0.22 2.29; C 0.50 1.60 2.30; C 1.91 1.72 2.45; C 11.04 7.39 2.82; C 9.61 7.72 2.52; C 8.54 6.80 2.42; C 7.32 7.53 2.29; C 7.64 8.91 2.30; C 9.05 9.03 2.45"}}, {"copies": 5, "per_nm²": 2.3, "each_further_copy_eV": {"rev-vdW-DF2": 5.73, "r²SCAN+rVV10": 6.48, "optB88-vdW": 5.58, "RPBE": 8.26, "range": "2.68 eV, 41% of their mean size (0.90 eV without RPBE)", "signs": "agree"}, "mean_of_all_copies_eV": {"rev-vdW-DF2": 5.01, "r²SCAN+rVV10": 5.81, "optB88-vdW": 4.91, "RPBE": 7.01}, "in_rev-vdW-DF2": {"copies_by_their_bonds": {"C to 1 Hf (×5)": 5}, "bonds_to_the_slab_Å": {"C–Hf": "2.48 to 2.63"}, "to_the_nearest_other_copy_Å": "3.29 to 3.46", "mean_bader_charge_e": -0.57, "work_function_eV": 3.77, "largest_move_of_a_slab_atom_Å": 0.72, "structure_Å": "C 5.02 14.40 2.48; C 4.79 12.92 2.35; C 3.51 12.32 2.21; C 3.64 10.92 2.30; C 5.02 10.62 2.48; C 5.72 11.86 2.51; C 8.91 1.86 2.88; C 9.53 0.53 2.55; C 8.87 -0.72 2.46; C 9.83 -1.75 2.25; C 11.11 -1.12 2.21; C 10.91 0.27 2.41; C 0.77 8.79 3.00; C 1.65 7.63 2.63; C 1.19 6.30 2.46; C 2.31 5.45 2.25; C 3.48 6.25 2.29; C 3.07 7.59 2.52; C 10.86 6.54 2.81; C 9.59 7.29 2.54; C 8.29 6.73 2.46; C 7.34 7.79 2.35; C 8.07 9.02 2.37; C 9.45 8.70 2.49; C 13.99 2.98 2.54; C 14.87 1.78 2.37; C 16.27 1.75 2.60; C 16.69 0.40 2.68; C 15.55 -0.42 2.50; C 14.44 0.43 2.27"}}, {"copies": 6, "per_nm²": 2.8, "each_further_copy_eV": {"rev-vdW-DF2": 6.03, "r²SCAN+rVV10": 6.82, "optB88-vdW": 5.86, "RPBE": 8.49, "range": "2.63 eV, 39% of their mean size (0.96 eV without RPBE)", "signs": "agree"}, "mean_of_all_copies_eV": {"rev-vdW-DF2": 5.18, "r²SCAN+rVV10": 5.98, "optB88-vdW": 5.07, "RPBE": 7.26}, "in_rev-vdW-DF2": {"copies_by_their_bonds": {"C to 1 Hf (×5)": 6}, "bonds_to_the_slab_Å": {"C–Hf": "2.44 to 2.79"}, "to_the_nearest_other_copy_Å": "3.16 to 3.45", "mean_bader_charge_e": -0.57, "work_function_eV": 3.68, "largest_move_of_a_slab_atom_Å": 0.73, "structure_Å": "C 13.95 3.84 3.97; C 12.88 4.17 2.98; C 12.48 5.48 2.59; C 11.16 5.43 2.10; C 10.72 4.08 2.14; C 11.80 3.30 2.65; C 5.34 0.52 2.44; C 5.70 1.96 2.36; C 4.80 3.07 2.44; C 5.56 4.27 2.51; C 6.93 3.92 2.48; C 7.02 2.51 2.37; C 11.38 11.89 2.66; C 10.43 13.03 2.46; C 9.01 12.97 2.50; C 8.50 14.29 2.58; C 9.60 15.18 2.54; C 10.79 14.40 2.46; C -0.02 8.69 2.69; C 1.17 7.83 2.46; C 1.21 6.40 2.42; C 2.56 5.98 2.40; C 3.38 7.14 2.40; C 2.52 8.27 2.43; C 1.97 12.98 3.01; C 1.26 14.24 2.60; C -0.14 14.37 2.36; C -0.44 15.74 2.17; C 0.76 16.47 2.29; C 1.80 15.55 2.56; C 10.68 8.40 3.26; C 9.30 8.28 2.67; C 8.50 7.11 2.60; C 7.17 7.49 2.26; C 7.14 8.90 2.12; C 8.46 9.37 2.34"}}, {"copies": 7, "per_nm²": 3.3, "each_further_copy_eV": {"rev-vdW-DF2": 6.46, "r²SCAN+rVV10": 7.31, "optB88-vdW": 6.22, "RPBE": 8.02, "range": "1.80 eV, 26% of their mean size (1.09 eV without RPBE)", "signs": "agree"}, "mean_of_all_copies_eV": {"rev-vdW-DF2": 5.36, "r²SCAN+rVV10": 6.17, "optB88-vdW": 5.23, "RPBE": 7.37}, "in_rev-vdW-DF2": {"copies_by_their_bonds": {"C to 1 Hf (×5)": 5, "C to 1 Hf": 2}, "bonds_to_the_slab_Å": {"C–Hf": "2.37 to 2.69"}, "to_the_nearest_other_copy_Å": "3.15 to 3.32", "mean_bader_charge_e": -0.55, "work_function_eV": 4.04, "largest_move_of_a_slab_atom_Å": 0.72, "structure_Å": "C 6.60 11.22 3.76; C 5.41 11.41 2.88; C 4.46 10.41 2.54; C 3.26 11.05 2.11; C 3.49 12.45 2.15; C 4.82 12.67 2.58; C 4.12 3.67 5.13; C 4.95 3.13 4.01; C 5.08 1.75 3.64; C 5.88 1.65 2.52; C 6.27 2.99 2.11; C 5.71 3.87 3.11; C 12.93 12.58 4.67; C 13.30 11.53 3.66; C 12.41 10.77 2.88; C 13.17 9.83 2.10; C 14.55 10.04 2.45; C 14.62 11.07 3.39; C -0.07 6.90 3.29; C 1.29 6.69 2.70; C 1.80 5.43 2.30; C 3.20 5.51 2.15; C 3.58 6.85 2.40; C 2.40 7.59 2.72; C 9.26 1.95 3.08; C 9.64 0.59 2.58; C 8.84 -0.57 2.44; C 9.70 -1.68 2.16; C 11.04 -1.19 2.11; C 10.99 0.20 2.36; C -0.80 2.86 2.57; C 0.21 1.77 2.35; C 1.62 1.89 2.45; C 2.19 0.59 2.51; C 1.13 -0.35 2.41; C -0.08 0.38 2.27; C 10.44 5.71 2.73; C 9.49 6.84 2.48; C 9.81 8.22 2.43; C 8.61 8.97 2.39; C 7.52 8.05 2.39; C 8.07 6.74 2.44"}}, {"copies": 8, "per_nm²": 3.7, "mean_of_all_copies_eV": {"rev-vdW-DF2": 5.55, "r²SCAN+rVV10": 6.36, "optB88-vdW": 5.43, "RPBE": 7.67}, "in_rev-vdW-DF2": {"copies_by_their_bonds": {"C to 1 Hf (×5)": 7, "C to 1 Hf; H to 1 Hf": 1}, "bonds_to_the_slab_Å": {"C–Hf": "2.38 to 2.82", "H–Hf": "2.31"}, "to_the_nearest_other_copy_Å": "2.92 to 3.30", "mean_bader_charge_e": -0.58, "work_function_eV": 3.62, "largest_move_of_a_slab_atom_Å": 0.83, "structure_Å": "C 13.13 6.21 3.37; C 12.35 5.14 2.70; C 12.83 3.81 2.63; C 11.79 2.96 2.18; C 10.67 3.79 1.88; C 11.03 5.14 2.19; C 12.86 12.02 3.89; C 13.05 10.95 2.85; C 14.31 10.41 2.49; C 14.12 9.13 1.95; C 12.72 8.88 1.88; C 12.07 10.02 2.42; C 6.45 11.29 5.15; C 5.42 11.32 4.06; C 4.30 10.43 3.94; C 3.61 10.72 2.78; C 4.32 11.77 2.08; C 5.40 12.16 2.96; C 10.01 7.73 4.01; C 8.93 8.03 3.02; C 7.87 7.15 2.68; C 6.79 7.92 2.17; C 7.20 9.28 2.16; C 8.52 9.33 2.64; C 3.30 -0.10 3.39; C 2.02 0.21 2.67; C 1.39 1.48 2.50; C 0.07 1.27 2.06; C -0.14 -0.12 1.89; C 1.08 -0.77 2.26; C 9.80 1.40 4.00; C 9.81 0.25 3.03; C 10.95 -0.50 2.65; C 10.54 -1.79 2.23; C 9.12 -1.83 2.29; C 8.68 -0.56 2.73; C 5.34 4.80 3.98; C 5.78 3.78 2.98; C 5.05 2.63 2.59; C 5.95 1.65 2.08; C 7.25 2.24 2.09; C 7.13 3.55 2.60; C 1.47 8.01 3.98; C 2.11 7.15 2.94; C 1.73 5.83 2.58; C 2.82 5.19 1.95; C 3.88 6.15 1.84; C 3.42 7.35 2.44"}}, {"copies": 9, "per_nm²": 4.2, "mean_of_all_copies_eV": {"rev-vdW-DF2": 5.95, "r²SCAN+rVV10": 6.78, "optB88-vdW": 5.83, "RPBE": 7.99}, "in_rev-vdW-DF2": {"copies_by_their_bonds": {"C to 1 Hf (×5)": 2, "C to 1 Hf": 2, "C to 1 Hf; H to 1 Hf": 2, "C to 1 Hf; C to 2 Hf": 1, "C to 1 Si; H to 1 Hf": 1, "C to 1 Hf (×4); C to 2 Hf; H to 1 Hf": 1}, "bonds_to_the_slab_Å": {"C–Hf": "2.34 to 2.83", "C–Si": "2.01", "H–Hf": "2.21 to 2.33"}, "to_the_nearest_other_copy_Å": "2.80 to 3.28", "mean_bader_charge_e": -0.55, "work_function_eV": 4.07, "largest_move_of_a_slab_atom_Å": 0.55, "structure_Å": "C 7.58 5.57 4.51; C 7.51 4.62 3.36; C 6.36 3.88 3.00; C 6.69 2.94 1.98; C 8.09 3.15 1.66; C 8.56 4.19 2.54; C 12.64 12.00 3.71; C 12.96 10.92 2.73; C 14.28 10.45 2.46; C 14.19 9.14 1.94; C 12.81 8.81 1.79; C 12.06 9.92 2.28; C 11.07 8.13 4.79; C 9.95 8.34 3.82; C 9.55 7.46 2.82; C 8.38 8.00 2.15; C 8.11 9.26 2.81; C 9.06 9.46 3.80; C 15.20 -0.89 5.70; C 15.23 -0.29 4.33; C 16.27 -0.36 3.42; C 15.94 0.42 2.23; C 14.64 1.01 2.53; C 14.21 0.54 3.75; C 14.00 5.55 5.39; C 13.20 5.01 4.25; C 12.36 3.83 4.30; C 11.78 3.65 3.07; C 12.26 4.67 2.15; C 13.11 5.53 2.98; C 3.44 8.94 5.03; C 3.49 8.02 3.85; C 2.40 7.54 3.12; C 2.86 6.68 2.06; C 4.31 6.62 2.22; C 4.67 7.45 3.28; C 2.22 2.45 5.43; C 2.31 2.79 3.98; C 3.39 2.63 3.15; C 3.12 3.28 1.85; C 1.70 3.72 1.98; C 1.25 3.43 3.23; C 4.76 14.26 2.50; C 4.53 12.81 2.26; C 3.27 12.20 2.03; C 3.42 10.80 2.06; C 4.80 10.52 2.28; C 5.48 11.75 2.40; C 8.26 13.22 3.56; C 9.29 13.71 2.61; C 10.26 12.92 1.95; C 11.34 13.78 1.53; C 10.99 15.11 1.95; C 9.70 15.07 2.52"}}], "denser_layers": "The search stopped once further copies bound over 3.5 eV more weakly than a lone one on PET-MAD. Beyond 8 in the cell further copies bind over 3.5 eV more weakly than a lone one in rev-vdW-DF2, so those rows are forced packings. A real layer may saturate well before that, or take up more by rebuilding the face further.", "whether_the_methods_agree_on_further_copies": {"margin_eV": 0.05, "on_each_member's_sign": {"agree": 7, "disagree": 0}, "on_each_pair's_order": {"agree": 13, "disagree": 2, "too_close_to_tell": 6}}, "doubts": ["Some of these results are doubtful; see the notes after them."], "notes_on_the_results": {"doubts": ["With 8 in the cell, atoms of the slab move by up to 0.8 Å, which the listed structures don't show. So those energies include a lifting of atoms or a rebuilding of the face, which wasn't searched for itself. They can lie several eV a cell above the lowest, so no further copy's energy is listed between such a row and the next."]}, "run_times": ["a search for a fragment's layers with the learned potential PET-MAD (226 atoms): 7,475 s on 16 vCPUs (Intel Xeon).", "anneals by molecular dynamics, and relaxations with a learned potential, and not DFT, 9 runs (109 to 213 atoms): 101 to 161 s each on one shared H100.", "relaxations with a learned potential, and not DFT, 9 runs (109 to 213 atoms): 2 to 6 s each on one shared H100.", "rev-vdW-DF2 relaxation of a slab in our DFT code, 39 runs (96 to 213 atoms): 89 to 5,326 s each on 16 vCPUs (AMD EPYC, Intel Xeon).", "rev-vdW-DF2 single point on a slab in our DFT code, with a search for lower electronic states, 11 runs (96 to 213 atoms): 130 to 1,437 s each on 16 vCPUs (AMD EPYC, Intel Xeon).", "r²SCAN+rVV10 single point on a slab in our DFT code, with a search for lower electronic states, 10 runs (96 to 213 atoms): 205 to 763 s each on 16 vCPUs (AMD EPYC, Intel Xeon).", "optB88-vdW single point on a slab in our DFT code, with a search for lower electronic states, 10 runs (96 to 213 atoms): 103 to 314 s each on 16 vCPUs (AMD EPYC, Intel Xeon).", "RPBE single point on a slab in our DFT code, with a search for lower electronic states, 10 runs (96 to 213 atoms): 66 to 357 s each on 16 vCPUs (AMD EPYC, Intel Xeon)."]}